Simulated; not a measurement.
{"formula": "K2SiF6", "space_group": "Fm-3m", "property": "spin–orbit splittings at the band edges", "method": {"name": "r²SCAN with spin–orbit coupling", "program": "dft", "known_error": "In our tests on 11 semiconductors with no atom heavier than tellurium, r²SCAN's split-off energies were typically 5% under the measured ones (in Carrier and Wei, arXiv:cond-mat/0403409), while its gaps are usually too narrow, and its spin splittings have had only one test against measurement (Sakano et al., arXiv:1205.3005)."}, "notes": ["The bands, and so the gap, were made self-consistent with spin–orbit coupling, with no atom moved.", "The crystal has an inversion, which with time reversal keeps every level twofold, so no band's spins are split.", "The remaining notes are on the crystal's structure and ground state.", "The gap of a halide in r²SCAN is typically 25 to 35% too narrow, by our tests."], "values": {"r²SCAN_gap_without_the_coupling_eV": 8.59, "r²SCAN_gap_with_the_coupling_eV": 8.58, "valence_top_at": "Γ", "conduction_bottom_at": "Γ", "valence_split_off_energy_eV": 0.033, "valence_spin_splitting_meV": 0, "valence_spin_splitting_coefficient_α_eV_Å": 0, "conduction_spin_splitting_meV": 0, "conduction_spin_splitting_coefficient_α_eV_Å": 0}, "measured": ["Measured: optical gap 9.6 eV (powder, 7.3 K, exciton peak in synchrotron VUV luminescence excitation spectrum)."], "structure": {"cell": {"a": 8.041}, "sites": [["K", "8c", 0.25, 0.25, 0.25], ["Si", "4a", 0, 0, 0], ["F", "24e", 0.2109, 0, 0]], "relaxed_in": "r²SCAN", "starting_structure": "a measured one from the Crystallography Open Database"}, "ground_state": {"method": "r²SCAN", "program": "dft", "energy_above_hull_meV_per_atom": 0, "magnetic_order": "none"}, "notes_on_the_results": {"notes": ["Without the coupling, the valence edge at Γ is a threefold level. With it, the edge there is fourfold, counting spins, and a twofold level lies 33 meV lower, which is the split-off energy.", "Without the coupling, the conduction edge isn't a threefold level that lies clear of the other bands, so it gets no split-off energy."]}, "run_times": {"this_property": ["r²SCAN+SOC single point with band energies (9 atoms, 4×4×4 k-mesh, with a search for the band edges over many further k-points): 4 s on 16 vCPUs (AMD EPYC)."]}}